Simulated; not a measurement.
{"formula": "MgSc2SnO6", "space_group": "R3", "property": "large polarons", "method": {"name": "r²SCAN, by Fröhlich's model and Feynman's solution of it, from the band masses, the Born charges and the vibrations at Γ", "program": "dft", "known_error": "In our tests on six simple semiconductors and halides, the electrons' coupling lay within 20% of the value that follows from measurements in five (listed by Devreese, arXiv:cond-mat/0004497) and was half of it in CuCl (whose measured phonon we took from memory), and holes, edges of d or f bands and compounds of Pb, Bi or Po weren't tested."}, "notes": ["Spin–orbit coupling is left out. Where an edge is made of the levels of Sn, other than s levels, it can change that carrier's mass severalfold, and the other values change with the mass.", "Masses are in electron masses, at the polar phonons' energy from each band edge, and α is the Fröhlich coupling. The model leaves out short-range forces, which can trap a carrier whatever its α.", "Here k is in the reciprocal vectors of the cell that is given.", "The remaining notes are on the crystal's structure and ground state.", "The gap in r²SCAN is typically 20 to 30% too narrow, by our tests."], "structure": {"cell": {"a": 5.295, "c": 14.203}, "sites": [["Mg", "3a", 0, 0, 0], ["Sc", "3a", 0, 0, 0.2128], ["Sc", "3a", 0, 0, 0.7119], ["Sn", "3a", 0, 0, 0.5037], ["O", "9b", 0.0024, 0.704, 0.6043], ["O", "9b", 0.009, 0.3074, 0.1055]], "relaxed_in": "r²SCAN", "starting_structure": "a calculated one from the Alexandria database"}, "values": {"electron_frohlich_coupling": 1.78, "electron_polaron_binding_meV": 150, "electron_polaron_mass_m_e": 0.83, "hole_frohlich_coupling": null, "hole_polaron_binding_meV": null, "hole_polaron_mass_m_e": null, "mean_longitudinal_polar_phonon_meV": 83}, "ground_state": {"method": "r²SCAN", "program": "dft", "energy_above_hull_meV_per_atom": 41, "magnetic_order": "none"}, "notes_on_the_results": {"notes": ["ε∞ is 3.99 and ε₀ is 14.0, and 1/ε∞ − 1/ε₀, as a mean over directions, is 0.179. The longitudinal polar modes that screen most lie between 72 and 89 meV.", "Electrons, at Γ: the conductivity mass is 0.59, and α uses ⟨√m⟩² = 0.59. Summed over the polar modes, α is 1.78, and with a mean phonon of 83 meV the length √(ħ/2mω) is 8.8 Å. The polaron is bound by 150 meV, and its mass is 0.83.", "Holes, at a point near k = (0, 0.04, 0.48): the conductivity mass is 3.9, and α uses ⟨√m⟩² = 4.5, over 2 bands. Summed over the polar modes, α is 4.93, and with a mean phonon of 83 meV the length √(ħ/2mω) is 3.2 Å. The polaron is bound by 438 meV, and its mass is 16. The bands' mixing, which is left out, would make the polaron heavier. By direction and band, the masses run from about 1.5 to 8.5 or more, so one mass stands for them only roughly. So heavy a carrier, with so short a length, may really be a small polaron, which this model doesn't describe. None of these numbers for the holes counts as a value, since in r²SCAN another valley at a point near k = (0.59, −0.28, 0.1), or a flat stretch of the band, lies within 0.05 eV of their edge, and the model leaves that out."]}, "run_times": {"this_property": ["r²SCAN DFPT Γ-point phonons, permittivity and Born charges with their ground state (10 atoms, 98 k-points, further k-points of its own for the field's response): 18 s on 16 vCPUs (Intel Xeon).", "r²SCAN single point with band energies, 4 runs (10 atoms, 98 k-points): from 3 s (bands at 15 k-points) to 10 s (bands at 1 k-point) on 4 vCPUs, summing to 25 s.", "r²SCAN single point with band energies (10 atoms, 98 k-points, bands at 393 k-points): 9 s on 16 vCPUs (AMD EPYC).", "Together these used 8.9 vCPU-minutes."]}}